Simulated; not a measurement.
{"formula": "YAgPd6O8", "space_group": "Pm-3", "property": "plasma frequency and Fermi velocity", "method": {"name": "r²SCAN", "program": "The DFT code and BoltzTraP2 26.3.1", "known_error": "In our tests on 28 metals, its plasma frequencies missed the measured ones by 13% in the median and were mostly too high, most of all in the magnets Fe and FeSn, at 1.7 and 2.6 times the measured."}, "notes": ["BoltzTraP2 interpolated the bands from 425 irreducible k-points. The sums over the Fermi surface are at 300 K, without spin–orbit coupling. The plasma frequency is Drude's, unscreened. All electrons are taken to have one mean free path λ, which isn't calculated. Correlations that make electrons heavier are left out.", "The remaining notes are on the crystal's structure and ground state.", "r²SCAN puts Cu's and Ag's filled d levels too high, so such a compound's gap is typically 0.8 to 1.5 eV too narrow, and can close."], "caution": "Some of these results are doubtful; see the notes after them.", "structure": {"cell": {"a": 5.776}, "sites": [["Ag", "1a", 0, 0, 0], ["Y", "1b", 0.5, 0.5, 0.5], ["Pd", "6f", 0.2494, 0, 0.5], ["O", "8i", 0.2615, 0.2615, 0.2615]], "relaxed_in": "r²SCAN", "starting_structure": "a calculated one, made by putting other elements into a structure from the Materials Project or the Crystallography Open Database and relaxing it with the learned potential PET-OMat"}, "values": {"plasma_frequency_eV": 1.05, "rms_fermi_velocity_1e5_m_per_s": 1.74, "resistivity_times_mean_free_path_1e-16_ohm_m2": 84.6}, "ground_state": {"method": "r²SCAN", "program": "dft", "energy_above_hull_meV_per_atom": 18, "magnetic_order": "none"}, "notes_on_the_results": {"notes": ["On their own k-mesh, these sums have 0.17 states per eV and atom at the Fermi level.", "In this method it has few carriers, whose number rests on a slight overlap of the bands, so these figures are only rough."]}, "run_times": {"this_property": ["r²SCAN single point with band energies (16 atoms, 250 k-points, bands at 35 k-points): 18 s on 4 vCPUs (AMD EPYC).", "r²SCAN single point with band energies, 6 runs (16 atoms, 250 k-points): from 7 s (bands at 69 k-points) to 20 s (bands at 320 k-points) on 16 vCPUs (AMD EPYC), summing to 92 s.", "BoltzTraP2, band interpolation and Boltzmann transport, 4 runs (16 atoms, 4 bands): from 2 s (35 irreducible k-points) to 3 s (425 irreducible k-points) on 4 vCPUs (AMD EPYC), summing to 9 s.", "Together these used 26 vCPU-minutes."]}}